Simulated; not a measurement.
{"formula": "GaN", "space_group": "F-43m", "property": "quasiparticle band gap", "method": {"name": "G₀W₀ from r²SCAN, without phonons or spin–orbit coupling, but for the values that name the coupling", "program": "dft", "known_error": "In our tests on 44 semiconductors without heavy atoms, none an oxide, G₀W₀ from r²SCAN missed the measured band gap by 0.15 eV on average, and was more often too wide."}, "notes": ["For the gap with spin–orbit coupling, each band edge is moved as the coupling moves it in r²SCAN.", "Excitons absorb light below this gap: by some tens of meV in a covalent semiconductor, by up to several tenths of an eV in an oxide, and by 1 to 4 eV where molecular ions or separate groups, such as NO₂⁻ or VO₄³⁻, hold them.", "The DFT code gives the quasiparticle levels, and our own scripts extrapolate them in plane waves and k-points and interpolate them onto a denser mesh of k-points."], "structure": {"cell": {"a": 4.498}, "sites": [["Ga", "4a", 0, 0, 0], ["N", "4c", 0.25, 0.25, 0.25]], "relaxed_in": "r²SCAN", "starting_structure": "a calculated one from the Open Quantum Materials Database"}, "values": {"band_gap_eV": 3.32, "gap_type": "direct", "valence_top_at": "Γ", "conduction_bottom_at": "Γ", "least_direct_gap_eV": 3.32, "numerical_error_eV": 0.07, "quasiparticle_weight_at_valence_top": 0.79, "quasiparticle_weight_at_conduction_bottom": 0.82, "gap_between_the_same_states_in_r²SCAN_eV": 2.17, "gap_between_the_same_states_with_bare_exchange_eV": 9.7, "band_gap_with_spin_orbit_eV": 3.32, "least_direct_gap_with_spin_orbit_eV": 3.32}, "measured": ["Measured: band gap 3.23 eV (zincblende, direct, modulated photoreflectance).", "Measured: band gap 3.3 eV (zincblende, 0 K, direct).", "Measured: band gap 3.3 eV (zincblende, 0 K).", "Measured: band gap 3.28 eV (zinc blende, direct)."], "ground_state": {"method": "r²SCAN", "program": "dft", "energy_above_hull_meV_per_atom": 7, "band_gap_eV": 2.17, "magnetic_order": "none"}, "notes_on_the_results": {"notes": ["On 343 k-points, with the screening and the empty bands cut off at 100 eV, G₀W₀'s gap is an unconverged 3.08 eV. Extrapolating the mesh, from 125 and 343 points, changes that by +0.03 eV. Extrapolating the basis, by runs with harder PAW files and cutoffs of up to 600 eV on a coarser mesh, changes it by +0.21 eV. The numerical error is about ±0.07 eV, mostly from the basis.", "Spin–orbit coupling changes r²SCAN's gap by under 0.02 eV.", "The remaining notes are on the crystal's structure and ground state.", "The crystal lies 7 meV per atom above another structure of this formula, one from the Materials Project in space group P6_3mc."]}, "run_times": {"this_property": ["G₀W₀@r²SCAN quasiparticle energies with their ground state, 6 runs (2 atoms): from 5 s (16 k-points, 61 bands, 100 eV screening cutoff) to 17 s (16 k-points, 772 bands, 600 eV screening cutoff) on 4 vCPUs (AMD EPYC), summing to 53 s.", "r²SCAN single point with band energies (2 atoms, 7×7×7 k-mesh, bands at 29 k-points): 3 s on 4 vCPUs (AMD EPYC).", "r²SCAN+SOC single point with band energies (2 atoms, 7×7×7 k-mesh, with a search for the band edges over many further k-points): 4 s on 4 vCPUs (Intel Xeon 6975P-C).", "Together these used 4.0 vCPU-minutes."]}}